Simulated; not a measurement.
{"series": "Al(C2H5)2(acac)* → Al(C2H5)(acac)* + C2H5* (acac is acetylacetonate, C5H7O2), on the clean faces of conductors", "what_changes": "the face", "about": "These values are gathered from the members' own records, and the series may have further members that aren't given here. A pair of members is compared in the methods that have both. The methods disagree on it if two put it in opposite orders, each by more than any stated margin, and it's otherwise too close to tell if one is within that margin. Signs are counted likewise. A percentage is null where the mean size is within the margin. Agreement between methods doesn't show that they're right.", "quantities": [{"quantity": "the reaction's energy, in eV", "methods_and_checks": ["Plane-wave PAW DFT. rev-vdW-DF2 made the structures and vibrations, from starts that learned potentials proposed, and r²SCAN+rVV10, optB88-vdW and RPBE are single points on those structures. optB88-vdW is close kin to rev-vdW-DF2, so their agreement shows little, and RPBE has no dispersion, so it binds large fragments too weakly. A star marks what is adsorbed. Each fragment is alone in its cell on a clean face, where a film that grows is crowded and rough. Energies are electronic, with no zero-point energy unless they say so. Against 9 binding energies of H, O and small molecules on Ru, Rh and Ir, derived from measurements, the mean absolute error was 0.33 eV (29% of the mean size) in rev-vdW-DF2, 0.49 (43%) in r²SCAN+rVV10, 0.33 (29%) in optB88-vdW and 0.29 (25%) in RPBE. In rev-vdW-DF2, all of them were too strong. RPBE's error is mostly that of NH₃ and two alkanes, which it binds too weakly or not at all. In rev-vdW-DF2, 7 differences between them of over 0.2 eV (0.61 on average) were 25% off, and 100% had the right sign. So rev-vdW-DF2 missed our pass mark (0.2 eV and 25%, with differences under 50% off and 85% right in sign). Trends between faces are barely tested. No measured case had a halogen, a precursor or a large ligand, or was on Mo or a compound. In all 26 whole reactions that were checked against tabulated enthalpies (of metal halides, carbonyls and RuO₄), all four methods put the way from the gaseous precursor to the film too far uphill, by a mean 1.6 to 1.9 eV a molecule (47% to 57% of the mean size). Their spread doesn't show this error, and how it's shared among the steps is unknown."], "members": [{"member": "Al₃Sc(111)", "rev-vdW-DF2": -0.23, "r²SCAN+rVV10": -0.27, "optB88-vdW": -0.19, "RPBE": -0.28}, {"member": "CoAl(110)", "note": "Al(C2H5)2(acac)* had the program's warning on its electronic state: unconfirmed nonmagnetic state. Al(C2H5)(acac)* had the program's warning on its electronic state: unconfirmed nonmagnetic state.", "rev-vdW-DF2": -0.52, "r²SCAN+rVV10": -0.5, "optB88-vdW": -0.49, "RPBE": -0.67}, {"member": "IrAl(110)", "rev-vdW-DF2": -0.62, "r²SCAN+rVV10": -0.52, "optB88-vdW": -0.72, "RPBE": -0.82}, {"member": "NiAl(100)", "rev-vdW-DF2": -0.74, "r²SCAN+rVV10": -0.75, "optB88-vdW": -0.81, "RPBE": -0.75}, {"member": "NiAl(110)", "rev-vdW-DF2": -0.08, "r²SCAN+rVV10": 0.07, "optB88-vdW": -0.12, "RPBE": -1.02}, {"member": "Ni₂Al₃(10-11)", "rev-vdW-DF2": -0.44, "r²SCAN+rVV10": -0.41, "optB88-vdW": -0.45, "RPBE": -0.61}, {"member": "RhAl(110)", "rev-vdW-DF2": -0.39, "r²SCAN+rVV10": -0.36, "optB88-vdW": -0.3, "RPBE": -0.46}, {"member": "RuAl(100)", "rev-vdW-DF2": -0.11, "r²SCAN+rVV10": -0.06, "optB88-vdW": -0.1, "RPBE": -0.23}, {"member": "RuAl(110)", "rev-vdW-DF2": -0.33, "r²SCAN+rVV10": -0.55, "optB88-vdW": -0.15, "RPBE": -0.22}, {"member": "η₂-CuAl(001)", "rev-vdW-DF2": -0.6, "r²SCAN+rVV10": -0.58, "optB88-vdW": -0.6, "RPBE": -0.7}, {"member": "θ-CuAl₂(001)", "rev-vdW-DF2": -0.24, "r²SCAN+rVV10": -0.29, "optB88-vdW": -0.22, "RPBE": -0.41}, {"member": "θ-CuAl₂(101)", "rev-vdW-DF2": -0.53, "r²SCAN+rVV10": -0.67, "optB88-vdW": -0.53, "RPBE": -0.62}]}, {"quantity": "the barrier, as the rise from the reactants to the highest of them, the top and the products, in eV"}]}